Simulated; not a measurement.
{"formula": "BaCa3Se4", "space_group": "P4/mmm", "property": "band gap under pressure", "method": {"name": "r²SCAN+rVV10, from cells of slightly less and more volume with the shape and atoms relaxed, at 0 K", "program": "dft", "known_error": "In our tests of r²SCAN on nine mostly stiff crystals without moments, the gap's dE/d ln V was on average 1.0 eV from the measured one and its dE/dP 7 meV per GPa, though a soft crystal's error per GPa can be many times that."}, "notes": ["The remaining notes are on the crystal's structure and ground state.", "The gap in r²SCAN+rVV10 is typically 20 to 30% too narrow, by our tests."], "values": {"gap_slope_with_pressure_meV_per_GPa": -50.7, "gap_slope_with_log_volume_eV": 2.46, "least_direct_gap_slope_with_log_volume_eV": 2.46, "hydrostatic_bulk_modulus_GPa": 48.5}, "structure": {"cell": {"a": 4.35, "c": 12.171}, "sites": [["Ba", "1a", 0, 0, 0], ["Ca", "1b", 0, 0, 0.5], ["Ca", "2h", 0.5, 0.5, 0.2586], ["Se", "1c", 0.5, 0.5, 0], ["Se", "1d", 0.5, 0.5, 0.5], ["Se", "2g", 0, 0, 0.2624]], "relaxed_in": "r²SCAN+rVV10", "starting_structure": "a calculated one from the Open Quantum Materials Database"}, "ground_state": {"method": "r²SCAN+rVV10", "program": "dft", "energy_above_hull_meV_per_atom": 78, "band_gap_eV": 2.31, "magnetic_order": "none"}, "notes_on_the_results": {"notes": ["With 2% less and more volume (steps of 0.02 in ln V), and the shape and atoms relaxed, the pressure changes by +1.01 and −0.93 GPa, which is a bulk modulus of 48.5 GPa. Each 1% of volume changes a by 0.33% and c by 0.33%.", "The r²SCAN+rVV10 gap changes by −50 meV when squeezed and by +48 meV when stretched, so dE/d ln V is 2.46 eV and dE/dP is −50.7 meV per GPa.", "The gap stays direct, so the least direct gap has nearly the same slope."]}, "run_times": {"this_property": ["r²SCAN+rVV10 relaxation in a fixed cell, 5 runs (8 atoms, 243 k-points): from 4 s (1 step) to 15 s (3 steps) on 16 vCPUs, summing to 50 s.", "r²SCAN+rVV10 single point with band energies, 3 runs (8 atoms, bands at 30 k-points): from 16 s (50 k-points) to 16 s (36 k-points) on 4 vCPUs (Intel Xeon), summing to 48 s.", "Together these used 17 vCPU-minutes."]}}